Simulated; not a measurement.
{"formula": "SrSc4Si5O17", "space_group": "P2_1/m", "property": "band gap under pressure", "method": {"name": "r²SCAN, from cells of slightly less and more volume with the shape and atoms relaxed, at 0 K", "program": "dft", "known_error": "In our tests of r²SCAN on nine mostly stiff crystals without moments, the gap's dE/d ln V was on average 1.0 eV from the measured one and its dE/dP 7 meV per GPa, though a soft crystal's error per GPa can be many times that."}, "notes": ["The remaining notes are on the crystal's structure and ground state.", "The gap in r²SCAN is typically 20 to 30% too narrow, by our tests."], "values": {"gap_slope_with_pressure_meV_per_GPa": 34.0, "gap_slope_with_log_volume_eV": -4.57, "least_direct_gap_slope_with_log_volume_eV": -4.28, "hydrostatic_bulk_modulus_GPa": 135}, "structure": {"cell": {"a": 5.278, "b": 19.255, "c": 6.565, "beta": 106.56}, "sites": [["Sr", "2e", 0.2322, 0.25, 0.2745], ["Sc", "4f", 0.3042, 0.0381, 0.6124], ["Sc", "4f", 0.3581, 0.6601, 0.0384], ["Si", "2e", 0.0633, 0.25, 0.757], ["Si", "4f", 0.198, 0.0635, 0.0907], ["Si", "4f", 0.234, 0.6328, 0.5154], ["O", "2a", 0, 0, 0], ["O", "2e", 0.3638, 0.25, 0.9084], ["O", "2e", 0.8509, 0.25, 0.8932], ["O", "4f", 0.0239, 0.1833, 0.5979], ["O", "4f", 0.0287, 0.1323, 0.1028], ["O", "4f", 0.092, 0.5595, 0.5352], ["O", "4f", 0.3738, 0.0756, 0.9242], ["O", "4f", 0.3861, 0.0357, 0.3189], ["O", "4f", 0.3896, 0.6707, 0.7339], ["O", "4f", 0.4186, 0.6271, 0.3548]], "relaxed_in": "r²SCAN", "starting_structure": "a calculated one from the Materials Project"}, "ground_state": {"method": "r²SCAN", "program": "dft", "energy_above_hull_meV_per_atom": 0, "band_gap_eV": 5.04, "magnetic_order": "none"}, "notes_on_the_results": {"notes": ["With 2% less and more volume (steps of 0.02 in ln V), and the shape and atoms relaxed, the pressure changes by +2.81 and −2.57 GPa, which is a bulk modulus of 135 GPa. Each 1% of volume changes a by 0.32%, b by 0.44% and c by 0.28%, and the angles too.", "The r²SCAN gap changes by +93 meV when squeezed and by −90 meV when stretched, so dE/d ln V is −4.57 eV and dE/dP is 34.0 meV per GPa.", "The least direct gap changes by +87 meV when squeezed and by −84 meV when stretched, so its dE/d ln V is −4.28 eV and its dE/dP is 31.8 meV per GPa."]}, "run_times": {"this_property": ["r²SCAN relaxation in a fixed cell, 7 runs (54 atoms, 60 k-points): from 63 s (3 steps) to 1.9 min (5 steps) on 16 vCPUs (AMD EPYC), summing to 10 min.", "r²SCAN single point with band energies, 3 runs (54 atoms, 20 k-points): from 30 s (bands at 48 k-points) to 41 s (bands at 47 k-points) on 16 vCPUs (AMD EPYC), summing to 1.8 min.", "Together these used 3.2 vCPU-hours."]}}